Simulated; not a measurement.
{"formula": "Cs2WI6", "space_group": "Fm-3m", "property": "effective masses", "method": {"name": "r²SCAN+U+rVV10 without spin–orbit coupling or phonons, as the bare bands' conductivity masses, averaged over each edge's carriers at 300 K", "program": "The DFT code and BoltzTraP2 26.3.1"}, "notes": ["The distance to the next band is the least at one k-point, among the states within 0.1 eV of the edge.", "The masses are averaged over magnetic domains.", "Spin–orbit coupling on its heavy atoms can change the masses markedly.", "The moments are held in their order, which a real crystal may have lost at 300 K. Another order, even of nearly the same energy, can halve or double a heavy mass.", "These masses can depend strongly on the U, and with the same U two codes differed by a quarter in one of our tests. Real carriers in such a crystal may hop as small polarons, which are left out.", "The remaining notes are on the crystal's structure and ground state.", "The magnetic orders were compared without spin–orbit coupling, which is strong on W, and can change which is lowest.", "r²SCAN+U+rVV10 can choose the wrong magnetic order, or give one to a crystal that really has none."], "caution": "Some of these results are doubtful; see the notes after them.", "values": {"electron_mass_mₑ": 3.2, "electron_density_of_states_mass_mₑ": 2.4, "effective_density_of_conduction_states_at_300_K_per_cm3": 9.1e+19, "distance_to_the_next_conduction_band_of_its_spin_eV": 1.14, "hole_mass_mₑ": 1.1, "hole_density_of_states_mass_mₑ": 2.8, "effective_density_of_valence_states_at_300_K_per_cm3": 1.1e+20, "distance_to_the_next_valence_band_of_its_spin_eV": 0.01}, "structure": {"cell": {"a": 11.469}, "sites": [["Cs", "8c", 0.25, 0.25, 0.25], ["W", "4a", 0, 0, 0], ["I", "24e", 0.2424, 0, 0]], "relaxed_in": "r²SCAN+U+rVV10 (U = 3 eV on W)", "starting_structure": "a calculated one, made by putting other elements into a structure from the Materials Project or the Crystallography Open Database and relaxing it with the learned potential PET-OMat"}, "ground_state": {"method": "r²SCAN+U+rVV10", "program": "dft", "energy_above_hull_meV_per_atom": 6, "magnetic_order": "antiferromagnetic", "kind_of_order_is_decided_in_this_method": false}, "notes_on_the_results": {"notes": ["HSE06 puts a band edge in another valley, so the masses may differ from these.", "The magnetic cell is twice as large as the crystal's primitive cell. That folds the bands, so the next band can be the same one, brought from another wavevector.", "The remaining notes are on the crystal's structure and ground state.", "The magnetic order is undecided, since the lowest states are too close to rank with confidence. The spins lie 8.1 Å or more apart and hardly couple, so they would be paramagnetic at all but the lowest temperatures.", "The gap depends on the order: in r²SCAN+U+rVV10 and on the same k-points, another state, with a net moment of 2.0 μB per formula unit, has a gap that is 0.13 eV narrower.", "The ground state's band edges weren't searched for again with spin–orbit coupling, so its gap with that may be too wide.", "The gap in r²SCAN+U+rVV10 may be too narrow, but a U on Mo or W can also open a gap in a crystal that is really a metal."], "on_the_method": {"known_error": "We have no test on magnets or on bands as narrow as its electrons', whose masses depend strongly on the functional and the U, and whose real carriers often hop as small polarons."}}, "run_times": {"this_property": ["r²SCAN+U+rVV10 single point with band energies, 6 runs (18 atoms, 64 k-points, spin-polarised): from 32 s (bands at 23 k-points) to 7.5 min (bands at 320 k-points) on 16 vCPUs (Intel Xeon), summing to 26 min.", "BoltzTraP2, band interpolation and Boltzmann transport (18 atoms, 22 bands, 703 irreducible k-points): 24 s on 4 vCPUs (AMD EPYC).", "Together these used 6.9 vCPU-hours."]}}